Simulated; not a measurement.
{"formula": "MgGeN2", "space_group": "Cm", "property": "point defect", "of": {"defect": "N on Ge's site", "site": ["Ge", "2a", 0.4955, 0, 0.5144]}, "method": {"name": "HSE06 supercell at one k-point, with the atoms held where r²SCAN left them after a search in PBEsol, and corrected for its size", "program": "VASP 6.6.1, with our DFT code for the band gap and the permittivities, and pydefect 0.10.1 for the correction"}, "notes": ["Only the nearest neighbours are listed, so longer bonds may be left out.", "The remaining notes are on the crystal's structure and ground state.", "The gap in r²SCAN is typically 20 to 30% too narrow, by our tests."], "caution": "Some of these results are doubtful; see the notes after them.", "values": {"host_band_gap_eV": 2.76, "stable_charges": [1, 0, -1], "transition_levels": [{"charges": "+1/0", "above_valence_band_eV": 0.79, "below_conduction_band_eV": 1.97}, {"charges": "0/-1", "above_valence_band_eV": 1.61, "below_conduction_band_eV": 1.15}]}, "structure": {"cell": {"a": 10.547, "b": 3.149, "c": 5.738, "beta": 98.56}, "sites": [["Mg", "2a", 0, 0, 0], ["Mg", "2a", 0.2491, 0, 0.7536], ["Ge", "2a", 0.4955, 0, 0.5144], ["Ge", "2a", 0.7463, 0, 0.2661], ["N", "2a", 0.2004, 0, 0.0944], ["N", "2a", 0.4428, 0, 0.7956], ["N", "2a", 0.6728, 0, 0.5405], ["N", "2a", 0.9296, 0, 0.3325]], "relaxed_in": "r²SCAN", "starting_structure": "a calculated one from the Alexandria database"}, "ground_state": {"method": "r²SCAN", "program": "our DFT code", "energy_above_hull_meV_per_atom": 99, "magnetic_order": "none"}, "notes_on_the_results": {"notes": ["Charges from +1 to −3 were calculated, in a supercell of 80 atoms whose images lie 10.5 Å apart. There, at one mean-value k-point, away from Γ, VASP relaxed 22 defect structures with PBEsol, and then, with r²SCAN, the best at each charge that the defect held. A relaxation stops, often at its first step in the second functional, once it is predicted to gain under 4 meV more in the first or 8 meV in the second, and that gain is counted. One that runs out of steps may have up to 50 meV left. The size correction (after Kumagai and Oba) uses a static permittivity of 7.8 to 10.1 by axis. Of two sites it is on the one that is lowest at a charge of +1, by 1.20 eV in PBEsol. Its other charges were started only there, and on another site its levels may differ.", "VASP then ran HSE06 on four of the defect's structures and on the perfect cell, with the atoms held. Those are the states that were stable in r²SCAN or might become so, and the hybrid hasn't tested any other charge. The valence-band top is the perfect cell's highest level, moved by r²SCAN's step from its k-point to the true top, and the gap of 2.8 eV is HSE06's by our DFT code.", "As the Fermi level rises through the gap, the defect's charge goes from +1 to 0, then −1. (+1/0) lies 0.79 eV above the valence-band top and 1.97 eV below the conduction-band bottom. (0/−1) lies 1.61 eV above the valence-band top and 1.15 eV below the conduction-band bottom.", "Counting from the valence-band top, the study from r²SCAN's energies, in the same gap, has (+1/0) at 0.59 eV; (0/−1) at 1.76 eV.", "At a charge of +1, it has 3 N at 1.30 to 1.47 Å, where Ge had 4 N at 1.78 to 1.96 Å (of which 1 N is now 2.72 Å away), and lies 0.5 Å off the site. At a charge of 0, with one unpaired electron and 42% of the atoms' spin on one N, it has 2 N at 1.27 to 1.35 Å, where Ge had 4 N at 1.78 to 1.96 Å (of which 2 N are now 2.52 Å away), and lies 0.5 Å off the site. At a charge of −1, it has 2 N at 1.32 to 1.39 Å, where Ge had 4 N at 1.78 to 1.96 Å (of which 2 N are now 2.59 Å away), and lies 0.5 Å off the site.", "At a charge of 0, HSE06 leaves a force of 1.5 eV/Å, net of any in the perfect cell, on an atom, so that state might gain up to some tenths of an eV by relaxing.", "HSE06 often makes so wide a gap too narrow, by a few tenths of an eV or, in the widest, by over 2 eV, so levels may lie further from one edge or both than is given, and one just inside the true gap may be missed.", "The remaining notes are on the crystal's structure and ground state.", "The crystal lies 99 meV per atom above another structure of this formula, one from the Materials Project in space group Pna2_1."], "on_the_method": {"known_error": "This sort of defect wasn't checked systematically, but donors' levels deeper than 0.1 eV were 0.3 eV from measured ones on average, and anion vacancies' 0.5 eV."}}, "run_times": {"this_property": ["Our DFT code, r²SCAN single point (8 atoms, 96 k-points): 9 s on 4 vCPUs (Intel Xeon).", "Our DFT code, HSE06 single point with band energies (8 atoms, 96 k-points, bands at 2 k-points): 14 min on 16 vCPUs (Intel Xeon).", "Our DFT code, r²SCAN single point with band energies (8 atoms, 225 k-points, bands at 4 k-points): 12 s on 4 vCPUs (Intel Xeon).", "Our DFT code, r²SCAN DFPT Γ-point phonons, permittivity and Born charges with their ground state (8 atoms, 160 k-points, further k-points of its own for the field's response): 42 s on 16 vCPUs (Intel Xeon).", "pydefect, finite-size charge corrections, 25 runs: 2 to 3 s each on 4 vCPUs (AMD EPYC), summing to 55 s.", "Its runs, timed or not, include those on the perfect crystal, and the semilocal search for the defect's structures."]}}